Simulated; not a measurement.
{"fragment": "Ta(CH3OH)(CH3O)2(NH)", "formula": "TaC3H11NO3", "face": "ε-TaN(10-11)", "about": "Part of a network of reactions for the thermal atomic layer deposition of TaN on itself. The slab was cut from the crystal at rev-vdW-DF2's lattice (a = 5.210, c = 2.913 Å), and is 9.2 Å thick, with its lowest 58% of atoms held and N outermost. In rev-vdW-DF2 it had the lowest surface energy of 12 endings with the film's own formula, of 4 low-index faces that aren't polar, each in its smallest cell. In rev-vdW-DF2's tests of this slab with Cl, CO and an adatom, a finer k-mesh than the energies' moved an energy of adsorption by up to 0.02 eV (0.7%), a wider cell (where the site was the same) by 0.006 eV (0.3%), and more held layers by 0.03 eV (1.1%), where the percentages are of those energies' mean size. Vibrations are taken on a rigid slab, so by the reduced mass the stretch of a bond to one of its N, other than H's, can be a quarter or more too low. The film is taken to be this form of the crystal, though it may grow in another, or be amorphous.", "method": "Plane-wave PAW DFT. rev-vdW-DF2 made the structures and vibrations, from starts that learned potentials proposed, and r²SCAN+rVV10, optB88-vdW and RPBE are single points on those structures. optB88-vdW is close kin to rev-vdW-DF2, so their agreement shows little, and RPBE has no dispersion, so it binds large fragments too weakly. A star marks what is adsorbed. Each fragment is alone in its cell on a clean face, where a film that grows is crowded and rough. Energies are electronic, with no zero-point energy unless they say so. The slab is Ta48N48, with its lowest 56 atoms held, in a cell of 1.12 nm² by 27.5 Å, with a dipole correction. Its k-mesh is 2×2 shifted for structures and 3×3 shifted for energies, which are extrapolated from a Gaussian smearing of 0.2 eV. Each energy had a search for lower electronic states. rev-vdW-DF2's also tested for a magnet, and the other methods have spin only where it found one. Free molecules and solids were relaxed in rev-vdW-DF2 too, in cells and meshes of their own, and each method has one cutoff for them and the slab. Atoms count as bonded within 1.22 times the sum of their covalent radii plus 0.1 Å, and hollows of different stacking aren't told apart. Wavenumbers are with the slab held still, so by the reduced mass the stretch of a bond to one of its atoms is too low, by up to about half where that atom is much the lighter.", "search": "The learned potential PET-MAD relaxed 112 starts, which were made by docking it at random sites. It then tried 96 changes to the lowest. Another learned potential relaxed 144 more starts. DFT relaxed 5 of the proposed structures.", "known_errors": ["Against 9 binding energies of H, O and small molecules on Ru, Rh and Ir, derived from measurements, the mean absolute error was 0.33 eV (29% of the mean size) in rev-vdW-DF2, 0.49 (43%) in r²SCAN+rVV10, 0.33 (29%) in optB88-vdW and 0.29 (25%) in RPBE. In rev-vdW-DF2, all of them were too strong. RPBE's error is mostly that of NH₃ and two alkanes, which it binds too weakly or not at all. In rev-vdW-DF2, 7 differences between them of over 0.2 eV (0.61 on average) were 25% off, and 100% had the right sign. So rev-vdW-DF2 missed our pass mark (0.2 eV and 25%, with differences under 50% off and 85% right in sign). Trends between faces are barely tested. No measured case had a halogen, a precursor or a large ligand, or was on Mo or a compound.", "In all 26 whole reactions that were checked against tabulated enthalpies (of metal halides, carbonyls and RuO₄), all four methods put the way from the gaseous precursor to the film too far uphill, by a mean 1.6 to 1.9 eV a molecule (47% to 57% of the mean size). Their spread doesn't show this error, and how it's shared among the steps is unknown.", "A random 75 early fragments were searched again, about three times as hard and from another seed. In rev-vdW-DF2 that found a state over 0.1 eV lower (3% of a mean formation energy) in 6 of them, by at most 0.8 eV. The larger ones among them had had about 50 to 65 starts on PET-MAD, where later ones have 112."], "first_starts_that_became_something_else_on_PET-MAD": {"Ta(CH3O)2(NH)* + CH3OH*": 27, "Ta(CH3O)3(NH)* + H*": 12, "Ta(CH3O)2(NH2)* + CH3O*": 3, "Ta(CH3O)3(NH2)*": 1}, "formation_energy_eV": {"reaction": "Ta(solid) + 3 CH4(g) + 3 H2O(g) + NH3(g) → Ta(CH3OH)(CH3O)2(NH)* + 5 H2(g)", "rev-vdW-DF2": -2.83, "r²SCAN+rVV10": -3.01, "optB88-vdW": -3.29, "RPBE": -0.21, "range": "3.08 eV, 132% of their mean size (0.46 eV without RPBE)", "signs": "agree"}, "in_rev-vdW-DF2": {"bonded": "Ta to 1 N and 4 Ta; O to 1 Ta; N to 2 Ta", "bonds_to_the_slab_Å": {"Ta1–N(s)": [2.18], "Ta1–Ta(s)": [2.85, 3.03, 3.33, 3.38], "O12–Ta(s)": [2.15], "N18–Ta(s)": [2.15, 2.32]}, "own_bonds_Å": {"Ta1–O6": 2.15, "C2–O6": 1.45, "Ta1–O12": 2.04, "C8–O12": 1.44, "Ta1–O17": 1.95, "C13–O17": 1.41, "Ta1–N18": 2.05}, "bader_charge_e": -0.2, "bader_charges_e": {"Ta1": 2.08, "C2": 0.42, "O6": -1.14, "C8": 0.46, "O12": -1.17, "C13": 0.53, "O17": -1.13, "N18": -1.42}, "work_function_eV": {"clean": 4.28, "with_it": 3.2}, "d_band_centre_of_the_bonded_atoms_when_clean_eV": 0.9, "largest_move_of_a_slab_atom_Å": 0.19, "wavenumbers_cm-1": "51 70 80 83 87 98 121 131 140 145 147 166 179 184 220 239 259 305 375 385 446 474 514 558 717 783 895 970 999 1072 1106 1126 1130 1141 1145 1150 1360 1409 1415 1422 1428 1436 1437 1441 1445 1457 2879 2916 2928 2928 2945 2963 3004 3020 3022 3075 3309", "poses_and_their_eV_above_it_on_the_structures_mesh": [["Ta to 1 N and 4 Ta; O to 1 Ta; N to 2 Ta", 0.0], ["Ta to 2 N and 4 Ta; O to 1 Ta; N to 2 Ta", 0.11], ["Ta to 2 N and 4 Ta; O to 1 Ta; N to 2 Ta", 0.15]], "structure_Å": "Ta1 0.00 0.00 1.39; C2 2.44 1.66 2.76; H3 1.91 1.53 3.70; H4 2.18 2.63 2.29; H5 3.52 1.58 2.90; O6 2.02 0.57 1.90; H7 2.52 0.57 1.02; C8 -2.03 -2.18 2.37; H9 -1.94 -1.67 3.34; H10 -2.01 -3.27 2.52; H11 -2.96 -1.91 1.86; O12 -0.89 -1.82 1.56; C13 -1.23 1.25 4.04; H14 -1.03 1.06 5.10; H15 -1.12 2.33 3.85; H16 -2.28 0.97 3.83; O17 -0.34 0.51 3.25; N18 -1.44 1.38 0.90; H19 -2.11 1.74 1.58; Ta(s) 0.83 0.25 -1.33; Ta(s) -2.59 0.26 -0.78; Ta(s) -0.46 2.71 -0.48; Ta(s) -0.51 -2.32 -0.49; N(s) 1.21 -1.28 0.11"}, "run_times": ["a search for a fragment's poses with the learned potential PET-MAD (115 atoms): 1,662 s on 16 vCPUs (Intel Xeon).", "relaxations with a learned potential, and not DFT (115 atoms): 43 s on one shared H100.", "rev-vdW-DF2 relaxation of a slab, 6 runs (96 to 115 atoms): 72 to 1,170 s each on 16 vCPUs (AMD EPYC, Intel Xeon).", "rev-vdW-DF2 single point on a slab, with a search for lower electronic states, 3 runs (96 to 115 atoms): 88 to 921 s each on 16 vCPUs (AMD EPYC, Intel Xeon).", "r²SCAN+rVV10 single point on a slab, with a search for lower electronic states, 2 runs (96 to 115 atoms): 280 to 546 s each on 16 vCPUs (AMD EPYC, Intel Xeon).", "optB88-vdW single point on a slab, with a search for lower electronic states, 2 runs (96 to 115 atoms): 127 to 138 s each on 16 vCPUs (Intel Xeon).", "RPBE single point on a slab, with a search for lower electronic states, 2 runs (96 to 115 atoms): 103 to 221 s each on 16 vCPUs (Intel Xeon).", "rev-vdW-DF2 force constants of an adsorbate by finite differences in the DFT code, 4 runs (115 atoms): 632 to 1,403 s each on 16 vCPUs (AMD EPYC, Intel Xeon)."]}